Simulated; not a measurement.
{"formula": "LiN3·H2O", "space_group": "P6_3/mcm", "property": "dielectric response", "method": {"name": "r²SCAN perturbation theory, at 0 K", "program": "dft", "known_error": "In our tests against measurements, in r²SCAN, electronic permittivities of main-group and closed-shell compounds were typically 4% too high (65 crystals), but no tested crystal was molecular or hydrogen-bonded."}, "notes": ["Harmonic stretches of bonds to H lie several per cent above the real ones.", "The indices and the reflectance, at normal incidence, hold well below the gap and above the vibrations, and the polarisability is by Clausius and Mossotti's relation. A single permittivity is a mean over directions, and the single index and the reflectance follow from the mean electronic permittivity. The principal indices are listed lowest first, and the birefringence is their spread.", "Tensors have x along a and y in the plane of a and b, and a Born tensor is that of the atom at its site's listed position, with a row for each direction of the field. An element's sites are numbered in the structure's order.", "The listed frequencies are harmonic, at Γ and transverse, with each degenerate set given once, and a negative one is imaginary. Stability away from Γ wasn't calculated.", "The remaining notes are on the crystal's structure and ground state.", "r²SCAN makes azides too stable beside N₂. So an azide can seem stable though the real one would release energy by giving off N₂.", "The gap in r²SCAN is typically 20 to 30% too narrow, by our tests."], "structure": {"cell": {"a": 9.173, "c": 5.496}, "sites": [["Li", "2b", 0, 0, 0], ["Li", "4d", "1/3", "2/3", 0], ["O", "6g", 0.1782, 0, 0.25], ["N", "6g", 0.5952, 0, 0.25], ["N", "12j", 0.1475, 0.671, 0.25], ["H", "12j", 0.0987, 0.2908, 0.25]], "relaxed_in": "r²SCAN", "starting_structure": "a measured one from the Crystallography Open Database"}, "values": {"static_permittivity": null, "electronic_permittivity": 2.55, "ionic_permittivity": null, "refractive_index": 1.6, "principal_refractive_indices": [1.43, 1.672, 1.672], "birefringence": 0.242, "reflectance_below_the_gap": 0.053, "electronic_polarisability_Å3_per_formula_unit": 5.42, "static_permittivity_tensor": null, "electronic_permittivity_tensor": [[2.8, 0, 0], [0, 2.8, 0], [0, 0, 2.04]], "born_charges_e": [{"site": "Li1", "mean": 0.95, "tensor": [[0.87, 0, 0], [0, 0.87, 0], [0, 0, 1.1]]}, {"site": "Li2", "mean": 1.44, "tensor": [[1.6, 0, 0], [0, 1.6, 0], [0, 0, 1.11]]}, {"site": "O", "mean": -0.94, "tensor": [[-0.6, 0, 0], [0, -1.31, 0], [0, 0, -0.91]]}, {"site": "N1", "mean": 1.12, "tensor": [[-0.13, 0, 0], [0, 3.52, 0], [0, 0, -0.02]]}, {"site": "N2", "mean": -1.26, "tensor": [[-2.08, -0.9, 0], [-0.75, -1.2, 0], [0, 0, -0.49]]}, {"site": "H", "mean": 0.53, "tensor": [[0.68, 0.49, 0], [0.19, 0.51, 0], [0, 0, 0.4]]}], "infrared_active_frequencies_cm-1": [51, 133, 177, 205, 244, 257, 265, 290, 372, 530, 640, 653, 718, 1397, 1642, 2174, 3484, 3543], "permittivity_that_each_adds": null, "other_optical_frequencies_cm-1": [-47, -10, 110, 114, 115, 115, 131, 147, 156, 169, 176, 177, 183, 192, 195, 203, 210, 215, 219, 226, 245, 245, 248, 248, 253, 257, 260, 267, 281, 350, 391, 438, 458, 530, 545, 546, 585, 593, 634, 650, 652, 661, 665, 670, 689, 695, 698, 709, 715, 1399, 1401, 1402, 1656, 1661, 1671, 2109, 2135, 2239, 3474, 3493, 3519, 3521, 3532, 3549], "highest_polar_longitudinal_frequency_cm-1": 3575}, "ground_state": {"method": "r²SCAN", "program": "dft", "energy_above_hull_meV_per_atom": 230, "magnetic_order": "none"}, "notes_on_the_results": {"notes": ["The static permittivity is too unsure to count as a result. A vibration at Γ is imaginary, at 47i cm⁻¹, so in r²SCAN the crystal would distort, unless zero-point motion or heat holds it. The ions' response holds only at a minimum. Moving the atoms along the vibration at 47i cm⁻¹ would lower the space group to P6_3/m. As calculated, the static permittivity would be 7.23 in the plane of a and b and 5.43 along c, with a mean of 6.63.", "The lowest optical vibration's kinetic energy is 86% N and 13% O, and the highest one's 92% H.", "By site, the lowest vibration's kinetic energy is 76% N2, 13% O and 10% N1.", "The structure's symmetry forbids piezoelectricity."]}, "run_times": {"this_property": ["r²SCAN DFPT Γ-point phonons, permittivity and Born charges with their ground state (42 atoms, 45 k-points, further k-points of its own for the field's response): 1.8 min on 16 vCPUs (Intel Xeon)."]}}